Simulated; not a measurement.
{"formula": "Ho2CoGe2", "space_group": "C2/m", "property": "Bader charges", "method": {"name": "r²SCAN, with Bader's analysis of the density", "program": "our DFT code", "known_error": "In our tests on ten compounds of lanthanides with 4f in the core, our DFT code's charge on the lanthanide was 0.03 to 0.08 e higher than VASP's, and no other element's differed by more."}, "notes": ["Sites are numbered by element in the order of the structure's list, and are given only where an element's atoms differ by 0.05 e or more.", "A Bader charge is not an oxidation state: in a salt it's usually smaller, and in an alloy it also counts how the atoms share the space.", "Our own script averages the atoms' charges, and gives any maximum of the density on a bond between two like atoms of a non-metal or metalloid to those atoms.", "Electrons between the atoms, as in an electride, count as an atom's unless the density has a maximum there.", "The remaining notes are on the crystal's structure and ground state.", "Ho is calculated as trivalent, with its 4f electrons held in the core, so their moment and levels are left out. Its PAW file is pslibrary's, regenerated with an added f projector that was set by agreement with VASP.", "r²SCAN puts the magnetic metals Cr, Fe and Co too low in energy beside many of their compounds, so one that has been made can seem unstable, most of all where that element is among its competing phases.", "r²SCAN can give a metal moments that are too large, or that the real one lacks, and can choose the wrong order."], "caution": "The crystal's structure or ground state is in some doubt; see the notes after the results.", "structure": {"cell": {"a": 10.379, "b": 4.201, "c": 10.105, "beta": 118.6}, "sites": [["Ho", "4i", 0.0059, 0, 0.3329], ["Ho", "4i", 0.1849, 0, 0.1067], ["Co", "4i", 0.2726, 0, 0.6313], ["Ge", "4i", 0.3472, 0, 0.4306], ["Ge", "4i", 0.4867, 0, 0.1262]], "relaxed_in": "r²SCAN", "starting_structure": "a calculated one from the Materials Project"}, "values": {"mean_charges_e": {"Ho": 1.48, "Co": -0.51, "Ge": -1.22}, "charges_of_unlike_sites_e": {"Ho1": 1.51, "Ho2": 1.45, "Ge1": -0.91, "Ge2": -1.53}, "mean_basin_volumes_Å3": {"Ho": 17.0, "Co": 16.0, "Ge": 23.4}}, "ground_state": {"method": "r²SCAN", "program": "our DFT code", "energy_above_hull_meV_per_atom": 7, "magnetic_order_without_4f_moments": "antiferromagnetic", "kind_of_order_is_decided_in_this_method": false}, "notes_on_the_results": {"notes": ["The remaining notes are on the crystal's structure and ground state.", "The magnetic order is undecided, since the lowest states are too close to rank with confidence."]}, "run_times": {"this_property": ["Our DFT code, r²SCAN single point with Bader charges (20 atoms, 256 k-points, spin-polarised): 85 s on 16 vCPUs (AMD EPYC)."]}}